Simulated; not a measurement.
{"formula": "TiFe6Ge6", "space_group": "P6/mmm", "property": "shifts of the vibrations at Γ with pressure", "method": {"name": "harmonic modes at Γ, from force constants by displacements in r²SCAN, in cells with 2% less and more volume, with the shape and atoms relaxed, in the same magnetic order", "program": "The DFT code, with our own scripts for the modes and their slopes", "known_error": "In our only test on a metal, Sb, the slope was nearly twice the measured one, while in 14 insulators without moments, half of 62 measured slopes, all under 10 cm⁻¹ per GPa, were met within 0.4."}, "notes": ["A Grüneisen parameter is −d ln ν/d ln V, and a slope is that times the frequency over the bulk modulus, both at zero pressure and 0 K.", "In our tests, two codes' Grüneisen parameters differed by up to 0.15 for lines above 170 cm⁻¹, and mostly by up to 0.4 for those from 90 to 150, and none under 90 was compared. For a line near 90 cm⁻¹ that pressure softens fast, they were −5.9 and −4.4.", "In our tests on 20 non-magnetic metals in r²SCAN, 1.5 times the k-points along each axis changed the highest line's Grüneisen parameter by 3% or less in 18, and by 10 and 14% in the other two.", "The k-points can move a metal's low modes far: in our tests a denser mesh raised one by half in one metal, and made a large imaginary one real in another.", "The remaining notes are on the crystal's structure and ground state.", "r²SCAN puts the magnetic metals Cr, Fe and Co too low in energy beside many of their compounds, so one that has been made can seem unstable, most of all where that element is among its competing phases.", "r²SCAN can give a metal moments that are too large, or that the real one lacks, and can choose the wrong order."], "caution": "Some of these results are doubtful; see the notes after them.", "values": {"highest_mode_slope_cm-1_per_GPa": 5.2, "highest_mode_gruneisen_parameter": 2.18, "least_gruneisen_parameter_of_modes_from_50_cm-1": null, "modes": [{"frequency_cm-1": 108, "symmetry": "E1u", "allowed_in": "infrared", "gruneisen_parameter": 1.8, "slope_cm-1_per_GPa": 1.4, "kinetic_energy_and_motion": "Ge 87%"}, {"frequency_cm-1": 117, "symmetry": "E1g", "allowed_in": "Raman", "gruneisen_parameter": 1.2, "slope_cm-1_per_GPa": 1.0, "kinetic_energy_and_motion": "Fe 59%, Ge 41%"}, {"frequency_cm-1": 121, "symmetry": "A2u", "allowed_in": "infrared", "gruneisen_parameter": 0.3, "slope_cm-1_per_GPa": 0.3, "kinetic_energy_and_motion": "Ge 59%, Ti 28%"}, {"frequency_cm-1": 131, "symmetry": "E2g", "allowed_in": "Raman", "gruneisen_parameter": 1.4, "slope_cm-1_per_GPa": 1.3, "kinetic_energy_and_motion": "Ge 84%, Fe 16%"}, {"frequency_cm-1": 140, "symmetry": "E1u", "allowed_in": "infrared", "gruneisen_parameter": 1.4, "slope_cm-1_per_GPa": 1.4, "kinetic_energy_and_motion": "Ge 77%, Fe 19%"}, {"frequency_cm-1": 166, "symmetry": "E2g", "allowed_in": "Raman", "gruneisen_parameter": 1.8, "slope_cm-1_per_GPa": 2.1, "kinetic_energy_and_motion": "Ge 100%"}, {"frequency_cm-1": 170, "symmetry": "A1g", "allowed_in": "Raman", "gruneisen_parameter": 3.11, "slope_cm-1_per_GPa": 3.7, "kinetic_energy_and_motion": "Ge 98%"}, {"frequency_cm-1": 187, "symmetry": "E1g", "allowed_in": "Raman", "gruneisen_parameter": 1.73, "slope_cm-1_per_GPa": 2.3, "kinetic_energy_and_motion": "Fe 55%, Ge 45%; stretches Fe–Ge"}, {"frequency_cm-1": 188, "symmetry": "E1u", "allowed_in": "infrared", "gruneisen_parameter": 2.04, "slope_cm-1_per_GPa": 2.7, "kinetic_energy_and_motion": "Ti 72%"}, {"frequency_cm-1": 194, "symmetry": "E1u", "allowed_in": "infrared", "gruneisen_parameter": 1.82, "slope_cm-1_per_GPa": 2.5, "kinetic_energy_and_motion": "Ge 51%, Fe 43%; stretches Fe–Ge"}, {"frequency_cm-1": 194, "symmetry": "A2u", "allowed_in": "infrared", "gruneisen_parameter": null, "slope_cm-1_per_GPa": null, "kinetic_energy_and_motion": "Ti 62%, Ge 38%"}, {"frequency_cm-1": 199, "symmetry": "B2g", "allowed_in": "neither Raman nor infrared", "gruneisen_parameter": 0.75, "slope_cm-1_per_GPa": 1.1, "kinetic_energy_and_motion": "Fe 100%"}, {"frequency_cm-1": 208, "symmetry": "B1g", "allowed_in": "neither Raman nor infrared", "gruneisen_parameter": 1.36, "slope_cm-1_per_GPa": 2.0, "kinetic_energy_and_motion": "Ge 74%, Fe 26%"}, {"frequency_cm-1": 209, "symmetry": "B1u", "allowed_in": "neither Raman nor infrared", "gruneisen_parameter": 0.79, "slope_cm-1_per_GPa": 1.2, "kinetic_energy_and_motion": "Fe 100%"}, {"frequency_cm-1": 230, "symmetry": "B1g", "allowed_in": "neither Raman nor infrared", "gruneisen_parameter": 1.8, "slope_cm-1_per_GPa": 2.9, "kinetic_energy_and_motion": "Ge 99%; stretches Fe–Ge"}, {"frequency_cm-1": 241, "symmetry": "A1g", "allowed_in": "Raman", "gruneisen_parameter": 1.74, "slope_cm-1_per_GPa": 3.0, "kinetic_energy_and_motion": "Fe 98%; stretches Fe–Ge"}, {"frequency_cm-1": 243, "symmetry": "A2u", "allowed_in": "infrared", "gruneisen_parameter": 1.54, "slope_cm-1_per_GPa": 2.6, "kinetic_energy_and_motion": "Ge 96%; stretches Fe–Ge"}, {"frequency_cm-1": 245, "symmetry": "E2u", "allowed_in": "neither Raman nor infrared", "gruneisen_parameter": 1.46, "slope_cm-1_per_GPa": 2.5, "kinetic_energy_and_motion": "Fe 100%; stretches Fe–Ge"}, {"frequency_cm-1": 267, "symmetry": "E1g", "allowed_in": "Raman", "gruneisen_parameter": 1.81, "slope_cm-1_per_GPa": 3.4, "kinetic_energy_and_motion": "Fe 86%; stretches Fe–Ge"}, {"frequency_cm-1": 270, "symmetry": "E1u", "allowed_in": "infrared", "gruneisen_parameter": 1.95, "slope_cm-1_per_GPa": 3.7, "kinetic_energy_and_motion": "Fe 83%, Ge 16%; stretches Fe–Ge"}, {"frequency_cm-1": 290, "symmetry": "E2g", "allowed_in": "Raman", "gruneisen_parameter": 1.54, "slope_cm-1_per_GPa": 3.2, "kinetic_energy_and_motion": "Fe 84%, Ge 16%; stretches Fe–Ge"}, {"frequency_cm-1": 310, "symmetry": "B2u", "allowed_in": "neither Raman nor infrared", "gruneisen_parameter": 2.27, "slope_cm-1_per_GPa": 5.0, "kinetic_energy_and_motion": "Fe 100%"}, {"frequency_cm-1": 320, "symmetry": "A2u", "allowed_in": "infrared", "gruneisen_parameter": 1.78, "slope_cm-1_per_GPa": 4.0, "kinetic_energy_and_motion": "Ge 53%, Fe 46%; stretches Fe–Ge"}, {"frequency_cm-1": 340, "symmetry": "B1g", "allowed_in": "neither Raman nor infrared", "gruneisen_parameter": 2.18, "slope_cm-1_per_GPa": 5.2, "kinetic_energy_and_motion": "Fe 73%, Ge 27%; stretches Fe–Ge"}], "bulk_modulus_GPa": 141, "percent_change_of_axes_for_1_percent_of_volume": {"a": 0.34, "c": 0.31}}, "structure": {"cell": {"a": 5.024, "c": 8.077}, "sites": [["Ti", "1a", 0, 0, 0], ["Fe", "6i", 0.5, 0, 0.2494], ["Ge", "2c", "1/3", "2/3", 0], ["Ge", "2d", "1/3", "2/3", 0.5], ["Ge", "2e", 0, 0, 0.3308]], "relaxed_in": "r²SCAN", "starting_structure": "a calculated one from the Materials Project"}, "ground_state": {"method": "r²SCAN", "program": "dft", "energy_above_hull_meV_per_atom": 7, "magnetic_order": "antiferromagnetic"}, "notes_on_the_results": {"notes": ["The line at 194 cm⁻¹ moves too unevenly on the two sides to have a single slope. Squeezing and stretching give Grüneisen parameters of −5.59 and −2.76. Any other figure for such a line is the mean of the two sides', and counts as no value.", "If it's really a metal, free electrons largely hide the infrared lines.", "In at least one of the cells the forces are far from proportional to the displacements, so these figures are rough.", "A separate calculation of its harmonic spectrum, by frozen waves, found no imaginary mode at its own wavevectors."]}, "run_times": {"this_property": ["r²SCAN relaxation in a fixed cell, 5 runs (13 atoms, 600 k-points, spin-polarised): from 27 s (3 steps) to 64 s (4 steps) on 16 vCPUs (AMD EPYC), summing to 3.4 min.", "r²SCAN finite-difference Γ-point phonons with their ground state, 3 runs (13 atoms, 600 k-points, spin-polarised): 22 to 66 min each on 16 vCPUs (Intel Xeon), summing to 2.4 h.", "Together these used 39 vCPU-hours."]}}